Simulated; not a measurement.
{"formula": "Y6CoI10", "space_group": "P-1", "property": "effective masses", "method": {"name": "r²SCAN+rVV10 without spin–orbit coupling or phonons, as the bare bands' conductivity masses, averaged over each edge's carriers at 300 K", "program": "The DFT code and BoltzTraP2 26.3.1", "known_error": "We have no test on magnets or on bands as narrow as its electrons', whose masses depend strongly on the functional, and whose real carriers often hop as small polarons."}, "notes": ["A carrier's mass is the harmonic mean over directions.", "The distance to the next band is the least at one k-point, among the states within 0.1 eV of the edge.", "A density-of-states mass is that of one band with both spins which would hold as many carriers.", "The moments are held in their order, which a real crystal may have lost at 300 K. Another order, even of nearly the same energy, can halve or double a heavy mass.", "Coordinates of k are in the reciprocal axes of the conventional cell.", "The remaining notes are on the crystal's structure and ground state.", "Without a U, the gap in r²SCAN+rVV10 of a compound with moments on an open d shell can be several times too narrow.", "r²SCAN+rVV10 can choose the wrong magnetic order, or give one to a crystal that really has none."], "caution": "Some of these results are doubtful; see the notes after them.", "values": {"electron_mass_mₑ": 11, "electron_masses_by_direction_mₑ": {"at 19° from [10−1]": 8.4, "at 13° from [1−11]": 9.1, "at 17° from the normal to the ac plane": 21}, "electron_density_of_states_mass_mₑ": 5.3, "effective_density_of_conduction_states_at_300_K_per_cm3": 3.1e+20, "conduction_bottom_at": "near k = (0.12, 0.23, 0.05)", "distance_to_the_next_conduction_band_of_its_spin_eV": 0.37, "distance_to_the_conduction_bottom_of_the_other_spin_eV": 0.54, "hole_mass_mₑ": 2.1, "hole_masses_by_direction_mₑ": {"along c": 0.8, "at 16° from the normal to the bc plane": 7.4, "at 18° from [1−10]": 13}, "hole_density_of_states_mass_mₑ": 2.4, "effective_density_of_valence_states_at_300_K_per_cm3": 9.6e+19, "valence_top_at": "zone-boundary point k = (0.5, −0.5, 0)", "distance_to_the_next_valence_band_of_its_spin_eV": 0.06, "distance_to_the_valence_top_of_the_other_spin_eV": 0.21}, "structure": {"cell": {"a": 7.581, "b": 9.44, "c": 9.558, "alpha": 107.65, "beta": 97.23, "gamma": 104.99}, "sites": [["Y", "2i", 0.0295, 0.7266, 0.9195], ["Y", "2i", 0.113, 0.0401, 0.7577], ["Y", "2i", 0.3517, 0.1257, 0.1661], ["Co", "1a", 0, 0, 0], ["I", "2i", 0.0872, 0.3741, 0.8164], ["I", "2i", 0.2112, 0.7325, 0.6447], ["I", "2i", 0.2699, 0.0918, 0.4679], ["I", "2i", 0.3591, 0.4607, 0.2772], ["I", "2i", 0.451, 0.8084, 0.0934]], "relaxed_in": "r²SCAN+rVV10", "starting_structure": "a calculated one from the Materials Project"}, "ground_state": {"method": "r²SCAN+rVV10", "program": "dft", "energy_above_hull_meV_per_atom": 1, "magnetic_order": "ferrimagnetic", "kind_of_order_is_decided_in_this_method": false}, "notes_on_the_results": {"notes": ["The gap of these bands, 0.33 eV, is well under HSE06's, 0.68, but HSE06 can overstate the gaps of such compounds, so either may be the nearer.", "The real crystal may be a metal, without these band edges.", "The remaining notes are on the crystal's structure and ground state.", "The magnetic order is undecided, since the lowest states are too close to rank with confidence.", "The gap depends on the order: in r²SCAN+rVV10 and on the same k-points, another state, with opposed spins and no net moment, has a gap that is 0.10 eV wider."]}, "run_times": {"this_property": ["r²SCAN+rVV10 single point with band energies, 7 runs (17 atoms, 80 k-points, spin-polarised): from 55 s (bands at 1 k-point) to 2.9 min (bands at 320 k-points) on 16 vCPUs (AMD EPYC), summing to 13 min.", "BoltzTraP2, band interpolation and Boltzmann transport (17 atoms, 7 bands, 582 irreducible k-points): 22 s on 4 vCPUs (Intel Xeon).", "Together these used 3.6 vCPU-hours."]}}